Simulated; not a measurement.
{"material": "amorphous Ti₆₁Ta₂₈Nb₆Ba₅ oxide", "nominal_atomic_percent": {"Ba": 1.6, "Nb": 1.92, "O": 67.95, "Ta": 8.97, "Ti": 19.55}, "how_its_cells_were_made": "The learned potential PET-MAD-S 1.6 cooled 6 melts of about 99 atoms (starting temperature 3600 to 4200 K) at 80 to 93 K/ps, with its pressure corrected to DFT's, to 45% of their starting temperature, and then to 300 K in a few ps. VASP, in r²SCAN+rVV10 without spin, then relaxed each glass's atoms and volume at 0 K. Springs kept the hot anions from pairing. So fast a quench leaves more disorder than a real glass has, and the composition may really crystallise or unmix.", "cell": "Number 2 of 6. One cell's values scatter about the glass's.", "atoms_in_the_cell": {"Ba": 1, "Nb": 2, "O": 69, "Ta": 10, "Ti": 19}, "structure": {"method": "A learned potential's quench, last relaxed in r²SCAN+rVV10 by our DFT code.", "cubic_cell_side_angstrom": 10.89, "positions_angstrom": {"Ba": [[0.32, 10.16, 6.96]], "Nb": [[8.9, 9.34, 3.26], [7.04, 5.27, 0.96]], "O": [[1.95, 8.41, 8.22], [6.06, 2.49, 3.45], [0.6, 5.64, 1.3], [5.78, 9.49, 0.24], [2.76, 5.9, 5.69], [6.92, 8.52, 3.5], [9.08, 8.87, 7.94], [8.38, 0.27, 6.78], [2.22, 3.41, 10.48], [0.33, 5.5, 4.07], [3.57, 2.21, 1.95], [8.31, 6.13, 7.55], [7.47, 10.84, 4.25], [4.01, 8.39, 2.32], [10.45, 9.87, 10.1], [5.35, 10.56, 2.95], [6.03, 7.1, 1.2], [8.72, 5.42, 5.14], [0.31, 6.81, 6.67], [1.55, 8.71, 5.15], [9.9, 10.33, 4.46], [3.96, 3.44, 4.71], [2.68, 4.56, 2.32], [10.58, 1.64, 5.8], [2.94, 10.7, 7.7], [6.48, 1.2, 0.87], [4.99, 4.68, 10.13], [3.8, 10.84, 10.33], [7.78, 10.17, 1.78], [4.71, 2.38, 10.38], [7.87, 3.61, 0.84], [1.36, 0.76, 0.14], [8.64, 1.64, 3.02], [10.24, 3.94, 10.38], [2.2, 8.89, 10.64], [1.68, 3.72, 6.72], [7.26, 5.22, 3.06], [4.59, 5.91, 3.57], [1.44, 2.78, 3.86], [9.66, 3.9, 7.35], [6.83, 8.07, 8.58], [2.87, 0.31, 4.32], [10.32, 6.84, 9.59], [4.24, 4.97, 7.86], [5.88, 1.51, 8.49], [0.33, 2.73, 1.54], [10.11, 9.57, 1.65], [6.87, 9.0, 6.22], [2.13, 7.25, 3.31], [4.34, 8.84, 4.88], [1.74, 9.9, 2.36], [9.74, 4.08, 2.79], [5.32, 0.39, 5.78], [3.39, 5.88, 0.46], [9.5, 7.64, 3.6], [8.19, 8.43, 10.64], [7.38, 6.08, 10.14], [8.03, 2.76, 5.6], [4.04, 2.57, 7.31], [6.22, 4.72, 5.61], [6.83, 3.87, 8.12], [1.99, 5.72, 8.96], [4.42, 7.69, 9.45], [5.38, 4.34, 1.71], [9.51, 1.28, 0.29], [5.25, 10.08, 8.44], [7.54, 10.77, 9.58], [0.39, 1.87, 8.64], [8.81, 6.09, 1.4]], "Ta": [[8.83, 10.31, 0.06], [0.62, 2.47, 10.47], [8.8, 1.15, 5.17], [3.8, 3.73, 0.76], [2.78, 9.29, 3.86], [5.61, 0.57, 10.2], [5.69, 4.37, 3.87], [0.98, 9.93, 0.65], [3.43, 9.42, 9.09], [7.93, 4.48, 6.66]], "Ti": [[0.15, 2.84, 7.1], [8.55, 7.31, 8.81], [0.88, 6.96, 8.35], [10.19, 5.64, 0.2], [5.77, 8.9, 2.08], [4.53, 0.75, 7.29], [9.17, 5.75, 3.5], [3.04, 2.05, 3.7], [3.43, 6.48, 2.32], [0.85, 4.2, 2.78], [3.73, 5.97, 9.48], [3.33, 4.25, 6.36], [6.39, 7.9, 10.37], [5.2, 3.38, 8.67], [6.68, 0.97, 2.68], [1.33, 6.74, 5.07], [9.27, 2.63, 1.64], [5.92, 9.71, 4.9], [7.48, 9.77, 7.73]]}}, "density": {"method": "The volume that VASP's r²SCAN+rVV10 gave after the learned potential's quench.", "known_error": "It was 4% from the measured density (root mean square) in 45 oxide glasses and dense films.", "g_per_cm3": 5.33}, "thermal_conductivity": {"method": "Calculated by the harmonic theory of Allen and Feldman, in r²SCAN+rVV10 without spin, by our plane-wave PAW DFT code. That relaxed the cell's atoms again at its volume, to 0.003 eV/Å, and found its force constants by perturbation theory, at 500 eV and Γ. They were interpolated to 4×4×4 wavevectors, with the long-ranged forces of the Born charges. A mode's diffusivity sums its couplings to the others by the heat flux, and we gave that sum's delta function a Gaussian's standard deviation of 1.2 meV, which is four spacings of the lower half of the modes. The modes have Bose–Einstein statistics, and the structure is frozen at every temperature. Anharmonicity, the long free paths of sound waves, any electrons' heat and a film's interfaces are left out.", "known_error": "It usually reads low, and it failed its check on films. For about 55 bulk oxide glasses at room temperature, it gave a median 0.8 of the measured value, and 0.65 to 1.1 for eight in ten. About a quarter of those were measured as diffusivities, which we multiplied by our own heat capacities. For 19 oxide and nitride films the median was 0.8 too, but that range was 0.5 to 1.6, and it predicted the changes between one laboratory's films no better than assuming none. In–Zn and In–Ga–Zn oxides read 0.45 to 0.75, and no oxide of Hf or Zr could be checked. Other temperatures are nearly unchecked, and the cold values can be much lower still, as Si₃N₄'s was at 100 K.", "at_300_k_w_per_m_k": 0.831, "along_x_y_and_z_at_300_k_w_per_m_k": [0.839, 0.854, 0.801], "by_temperature_w_per_m_k": {"100 K": 0.39, "150 K": 0.556, "200 K": 0.678, "250 K": 0.766, "300 K": 0.831, "400 K": 0.914, "500 K": 0.962, "600 K": 0.991}}, "dielectric_response": {"method": "Perturbation theory in r²SCAN+rVV10 by our DFT code, on a shifted 2×2×2 mesh, with the ions' part from the harmonic modes at Γ. One soft mode can dominate that part in a cell.", "known_error": "These weren't themselves checked against measurements. In 356 oxide cells both constants were a median 2% above those of a method in VASP, whose static constant erred by about 25% against measured oxides. That one was 1.6 to 1.8 times too high for five of nine films with much La or Zr, and only 0.4 to 0.6 of the four highest measured constants, those of Nb₂O₅, SrTa₂O₆, LaLuO₃ and a bismuth borate.", "electronic_dielectric_constant": 4.85, "static_dielectric_constant": 23.5, "mean_born_charges_e": {"Ba": 3.1, "Nb": 5.93, "O": -2.58, "Ta": 6.69, "Ti": 5.05}}, "run_times": ["r²SCAN+rVV10 relaxation, perturbation theory with a field and Allen–Feldman sums in our DFT code (101 atoms): 567 s on 16 vCPUs (AMD EPYC)."]}